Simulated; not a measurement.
{"title": "First ligand exchange, on α-cristobalite SiO₂(101) with 4.9 single silanols per nm²: NbCl₅ binds at O–H and loses Cl as HCl", "sort": "first ligand exchange", "process": "Steps of this sort occur in a precursor's half-cycle of atomic layer deposition. These molecules and this surface are one of many combinations that were calculated for comparison, and need not be a working process.", "equation": "O–H* + NbCl₅ → O–NbCl₄* + HCl", "notation": "A star marks what is bound to the surface.", "surface": "α-cristobalite SiO₂(101) with 4.9 single silanols per nm²", "molecules": ["NbCl₅, niobium pentachloride", "HCl, hydrogen chloride"], "series": [{"series": "on several surfaces: NbCl₅ binds at X–H and loses Cl as HCl", "what_changes": "the surface", "here": "α-cristobalite SiO₂(101) with 4.9 single silanols per nm²"}, {"series": "on α-cristobalite SiO₂(101) with 4.9 single silanols per nm²: MCl₅ binds at O–H and loses Cl as HCl", "what_changes": "the central atom M", "here": "Nb"}, {"series": "on α-cristobalite SiO₂(101) with 4.9 single silanols per nm²: NbL₅ binds at O–H and loses L as HL", "what_changes": "the ligand L", "here": "Cl"}], "method": {"slab": "The slab was cut from the bulk crystal, with two sheets of tetrahedra. Its lowest layers are held at the bulk's places, and their cut bonds are capped with H. Its top was annealed with the learned potential PET-MAD-S 1.6, and r²SCAN+rVV10 then chose among several forms. The cell has r²SCAN+rVV10's own lattice constants. For this record DFT relaxed all but the 40 held atoms of the slab's 112 (Si₃₂H₁₆O₆₄), in a periodic cell of 12.86 by 12.86 Å at 99° (1.63 nm²) that is 25 Å high. Any DFT that went into making the slab beforehand, as for its lattice constants, was done in our DFT code, another plane-wave PAW code.", "dft": "Plane-wave PAW DFT in VASP 6.6.1, with a cutoff of 500 eV, the Γ point alone, Gaussian smearing of 0.01 eV and a dipole correction. Each gas is one molecule in a box, at the same cutoff. The PAW datasets are VASP's Cl_h, H_GW, Nb_sv_GW, O_GW_new and Si, whose projectors are applied in real space on slabs. Structures were converged on r²SCAN+rVV10's own forces, to 0.03 eV/Å unless a doubt says otherwise, by our optimiser, in which a learned potential only chooses the next point. Each energy is then a single point from a fresh start, with its total moment held at a whole number. Where a closed shell on a slab had orbitals that polarise easily, or a narrow gap, a start with opposed moments was tried too, and a triplet if that won, if the gap was narrow or, in r²SCAN+rVV10, if one atom had filled and empty levels close together. A molecule with a small gap was tried at other total moments. Other methods began from r²SCAN+rVV10's moments, and on a slab kept an open shell's total. The lowest state is given, and that search can miss a lower one. The values in HSE06-D3(BJ), rev-vdW-DF2 and RPBE are such single points on r²SCAN+rVV10's structures, and not those methods' own minima or saddles. RPBE has no dispersion term, so can put a state that dispersion binds, as it does a large adsorbed molecule, far too high. Short launches in RPBE start each run, seed its spins, and print the charges of r²SCAN+rVV10's orbitals, which they then hold still. Their energies and forces, of which VASP can warn, aren't used.", "search": "Paths were searched with the potential PET-MAD (PET-MAD-S 1.6, learned from r²SCAN without spin), with D3(BJ) added. From 16 choices of reacting atoms it relaxed 191 poses with the bonds half made, tried to climb from 32 of them to saddles, and drove the bonds from 20 other starts, and found 36 paths, repeats included. The choices were of these sorts: at an OH bonded to one Si, with that group's own hydrogen; at an OH bonded to one Si, with the proton of a neighbour, an OH bonded to one Si; at an OH bonded to one Si, with that group's own hydrogen, from a start that also touches an OH bonded to one Si. A second learned potential made 162 further searches for saddles and relaxed 200 poses of the adsorbed gas. 4 of the lowest paths were then tried in DFT. Each saddle has a negative curvature in DFT, and was followed down on both sides. A lower path, or another reaction altogether, may exist. Any barrier between the gas and the path's start wasn't searched for in DFT.", "clusters": "A value “on a cluster” is the slab's in HSE06-D3(BJ), plus the named method's less HSE06-D3(BJ)'s on H8Cl5NbO2Si2, which is cut from each structure around the reacting atoms, with H on its 6 cut bonds. A gas is its own cluster. Those runs are PySCF's, all-electron and scalar-relativistic (X2C), with density fitting and no counterpoise correction. The functionals are in x2c-TZVPPall with added diffuse functions, and the VV10 and rVV10 terms are evaluated on densities that were converged without them. CCSD(T) is on restricted Hartree–Fock orbitals in x2c-TZVPPall, with a frozen core, and without the empty natural orbitals that MP2 and HSE06 hardly fill. MP2 adds those orbitals and the step to x2c-QZVPPall with diffuse functions, without extrapolating. Whatever the cluster leaves out, such as most of a molecule's binding by dispersion, stays the hybrid's. As a test of the cut, the change from r²SCAN+rVV10 to HSE06-D3(BJ) in the barrier differs by 0.01 eV between cluster and slab, or 1% of that value. In six other cases, ωB97M-V's values on a cluster lay a mean 0.07 eV (6%) from its values on the whole slab in our DFT code, mostly binding more, and 0.19 eV (25%) for one adsorption.", "zero_point_terms": "They are harmonic, from the vibrations of 12 atoms at and around the reacting bonds, with all the others held. Each is for r²SCAN+rVV10's own states, and needn't suit a method whose value is between others. DFT's are from central differences of 0.03 Å, which soften the turning of an X–H, so that a free H₂'s or HF's reads up to about 200i cm⁻¹. "}, "known_errors": ["This sort of step missed our check against measurements. Against 4 measured apparent activation energies, of silanes with silica's OH and of water with Al–CH₃, with zero-point terms added, r²SCAN+rVV10 was off by 0.27 eV on average (31% of their mean size), and too low in 2. On the same structures the error was 0.26 eV (30%) in HSE06-D3(BJ), 0.28 eV (33%) in rev-vdW-DF2, 0.48 eV (56%) in RPBE. Of 5 differences over 0.3 eV between those cases, r²SCAN+rVV10 had the right sign in 3, and was off by 0.45 eV (55%) on average. One reference was measured in supercritical CO₂, and one is our slope through two measured rates. No barrier of a metal precursor, or on a nitride, was checked. As a rough test of energies, one molecule's ligand exchanges in r²SCAN+rVV10 released this share of a whole cycle's measured heat, which includes the film's condensation: 72% for Al₂O₃. These checks, and any counts of repeated searches, are from calculations in our DFT code, another code. On our DFT code's structures for 81 cases, VASP's barriers and energies differed from that code's by a mean 0.016 eV in r²SCAN+rVV10 (1.4% of their mean size), by 0.009 eV or less in HSE06-D3(BJ) and RPBE (under 1%), and by 0.031 eV in rev-vdW-DF2 (3%). In the 38 quickest of 64 cases that were repeated whole, r²SCAN+rVV10's values differed by a median 0.013 eV (1%). But three of those searches ended with another path or site, and had values up to fourfold, or 1.5 eV, apart.", "In 97 random steps of this kind, searched with one potential, a second search with twice the tries found a path more than 0.1 eV lower, or one with no barrier, in 16, where barriers averaged 0.9 eV. Three slower ones hadn't ended, and neither search can find a mechanism that wasn't among its routes.", "In our DFT code, a finer k-mesh moved barriers and reaction energies by under 0.01 eV on average (under 1%), and by 0.17 eV at most.", "Energies are electronic ones, extrapolated to no smearing, with no zero-point, thermal or entropy terms and no spin–orbit coupling. They hold for this slab and coverage, and the slab's size wasn't varied for this case."], "reacting_bonds": {"site_and_mechanism": "at an OH bonded to one Si, with the proton of a neighbour, an OH bonded to one Si", "bonds_to_form": ["H109–Cl114", "Nb113–O98"], "bonds_to_break": ["O105–H109"], "pairs_that_the_search_drew_together": ["H102–O105"], "bonds_free_to_break_or_stay": ["Nb113–Cl114", "O98–H102"]}, "outcome": "Two saddles were found on the path. The path's largest rise is from the path's start to the products apart.", "values": [{"quantity": "barrier", "definition": "The energy of saddle 1 less that of the path's start. It's the path's largest rise from a minimum to a later saddle.", "eV": {"r²SCAN+rVV10": 0.54, "CCSD(T) on a cluster": 0.58, "HSE06-D3(BJ)": 0.56, "rev-vdW-DF2": 0.53, "RPBE": 0.68, "ωB97M-V on a cluster": 0.54}, "agreement": "The slab's 3 methods with dispersion span 0.03 eV, or 6% of r²SCAN+rVV10's value.", "zero_point_term_to_add_eV": {"r²SCAN+rVV10": -0.03}}, {"quantity": "saddle's energy from the gas", "definition": "The energy of saddle 1 less that of the reactants apart. It's negative where the saddle lies below the gas's level.", "eV": {"r²SCAN+rVV10": -0.54, "CCSD(T) on a cluster": -0.58, "HSE06-D3(BJ)": -0.56, "rev-vdW-DF2": -0.41, "RPBE": 0.92, "ωB97M-V on a cluster": -0.64}, "agreement": "The slab's 3 methods with dispersion agree on the sign, and span 0.15 eV, or 28% of r²SCAN+rVV10's value. RPBE, without dispersion, has the opposite sign to r²SCAN+rVV10.", "zero_point_term_to_add_eV": {"r²SCAN+rVV10": 0.01}}, {"quantity": "reverse barrier, out of an earlier well", "definition": "The energy of saddle 1 less that of intermediate 1. It's the largest such rise on the way back from the path's end. Intermediate 1 comes before the step's own change is complete, and from the path's end back to it the largest rise is only 0.03 eV in r²SCAN+rVV10.", "eV": {"r²SCAN+rVV10": 0.51, "CCSD(T) on a cluster": 0.52, "HSE06-D3(BJ)": 0.58, "rev-vdW-DF2": 0.49, "RPBE": 0.59, "ωB97M-V on a cluster": 0.5}, "agreement": "The slab's 3 methods with dispersion span 0.09 eV, or 18% of r²SCAN+rVV10's value.", "zero_point_term_to_add_eV": {"r²SCAN+rVV10": 0.03}}, {"quantity": "largest rise", "definition": "Each method's own largest rise from one state to a later one, between the reactants and the products, among the states that it calculated. In r²SCAN+rVV10 it's from the path's start to the products apart.", "eV": {"r²SCAN+rVV10": 0.59, "CCSD(T) on a cluster": 0.58, "HSE06-D3(BJ)": 0.56, "rev-vdW-DF2": 0.53, "RPBE": 0.92, "ωB97M-V on a cluster": 0.54}, "agreement": "The slab's 3 methods with dispersion span 0.06 eV, or 10% of r²SCAN+rVV10's value.", "zero_point_term_to_add_eV": {"r²SCAN+rVV10": -0.16}}, {"quantity": "adsorption energy", "definition": "The energy of the path's start less that of the reactants apart. It's negative where the gas binds, before it reacts. Places near the reacting sites were searched, and DFT also began from the lowest pose of a separate search over the whole face.", "eV": {"r²SCAN+rVV10": -1.08, "CCSD(T) on a cluster": -1.16, "HSE06-D3(BJ)": -1.12, "rev-vdW-DF2": -0.93, "RPBE": 0.25, "ωB97M-V on a cluster": -1.18}, "agreement": "The slab's 3 methods with dispersion agree on the sign, and span 0.19 eV, or 18% of r²SCAN+rVV10's value. RPBE, without dispersion, has the opposite sign to r²SCAN+rVV10.", "zero_point_term_to_add_eV": {"r²SCAN+rVV10": 0.04}}, {"quantity": "reaction energy", "definition": "The energy of the products apart less that of the reactants apart. It's negative where the step releases energy. The surface after was relaxed from this path's end, and may not be in its lowest form.", "eV": {"r²SCAN+rVV10": -0.49, "CCSD(T) on a cluster": -0.78, "HSE06-D3(BJ)": -0.69, "rev-vdW-DF2": -0.43, "RPBE": 0.06, "ωB97M-V on a cluster": -0.76}, "agreement": "The slab's 3 methods with dispersion agree on the sign, and span 0.26 eV, or 53% of r²SCAN+rVV10's value. RPBE, without dispersion, has the opposite sign to r²SCAN+rVV10.", "zero_point_term_to_add_eV": {"r²SCAN+rVV10": -0.12}}, {"quantity": "reaction energy to the lowest product found", "definition": "The same equation's energy, to the lowest product of a separate search over sites and conformers, which a learned potential proposed and DFT relaxed. No path to that product was calculated. This case's series take this value. Its route or site, before it relaxed: at an OH bonded to one Si, with that group's own hydrogen, from a start that also touches an OH bonded to one Si. In it O98 is bonded to Si74 and Nb113; O105 is bonded to H109, Si81 and Nb113; Nb113 is bonded to O98, Cl118, Cl116, Cl115, Cl117 and O105. It's the lower of the two in r²SCAN+rVV10, but in HSE06-D3(BJ) and RPBE the product of the plain reaction energy lies lower.", "eV": {"r²SCAN+rVV10": -0.55, "HSE06-D3(BJ)": -0.6, "rev-vdW-DF2": -0.44, "RPBE": 0.43}, "agreement": "The slab's 3 methods with dispersion agree on the sign, and span 0.16 eV, or 29% of r²SCAN+rVV10's value. RPBE, without dispersion, has the opposite sign to r²SCAN+rVV10."}, {"quantity": "reaction energy before anything leaves", "definition": "The energy of the path's end less that of the reactants apart.", "eV": {"r²SCAN+rVV10": -0.97, "CCSD(T) on a cluster": -1.09, "HSE06-D3(BJ)": -1.05, "rev-vdW-DF2": -0.85, "RPBE": 0.37, "ωB97M-V on a cluster": -1.1}, "agreement": "The slab's 3 methods with dispersion agree on the sign, and span 0.20 eV, or 21% of r²SCAN+rVV10's value. RPBE, without dispersion, has the opposite sign to r²SCAN+rVV10.", "zero_point_term_to_add_eV": {"r²SCAN+rVV10": -0.05}}, {"quantity": "desorption energy of what leaves", "definition": "The energy of the products apart less that of the path's end. It includes the surface's relaxation afterwards, and no barrier to it was searched for.", "eV": {"r²SCAN+rVV10": 0.48, "CCSD(T) on a cluster": 0.31, "HSE06-D3(BJ)": 0.36, "rev-vdW-DF2": 0.42, "RPBE": -0.31, "ωB97M-V on a cluster": 0.33}, "agreement": "The slab's 3 methods with dispersion agree on the sign, and span 0.12 eV, or 25% of r²SCAN+rVV10's value. RPBE, without dispersion, has the opposite sign to r²SCAN+rVV10.", "zero_point_term_to_add_eV": {"r²SCAN+rVV10": -0.07}}], "rate_constants": {"about": "log₁₀ of rates in s⁻¹ over one saddle at one site, by harmonic transition-state theory. Each takes its method's energies, and r²SCAN+rVV10's quantum vibrations of the atoms that the zero-point terms cover, with those under 50 cm⁻¹ raised to that. The spread is that of the methods with dispersion. It isn't the whole error, since tunnelling, other paths, anharmonic motion and the other atoms' entropy are left out. None is given where a barrier is too low for the theory, or from a molecule that the method binds by under 3kT. They haven't been checked against measurements, and aren't rates of growth or etching.", "tables": [{"of": "From the gas over saddle 1. It's for a free site and an ideal gas at 1 Torr, and holds while adsorbed molecules mostly desorb again. None is given where they would mostly fill the site.", "rates": [{"celsius": 100, "log10_per_second": {"r²SCAN+rVV10": null, "CCSD(T) on a cluster": null, "HSE06-D3(BJ)": null, "rev-vdW-DF2": 4.5, "RPBE": -13.5, "ωB97M-V on a cluster": null}}, {"celsius": 200, "log10_per_second": {"r²SCAN+rVV10": null, "CCSD(T) on a cluster": null, "HSE06-D3(BJ)": null, "rev-vdW-DF2": 3.5, "RPBE": -10.7, "ωB97M-V on a cluster": null}}, {"celsius": 300, "log10_per_second": {"r²SCAN+rVV10": 4.1, "CCSD(T) on a cluster": 4.4, "HSE06-D3(BJ)": 4.2, "rev-vdW-DF2": 2.9, "RPBE": -8.8, "ωB97M-V on a cluster": null}}, {"celsius": 400, "log10_per_second": {"r²SCAN+rVV10": 3.4, "CCSD(T) on a cluster": 3.7, "HSE06-D3(BJ)": 3.6, "rev-vdW-DF2": 2.4, "RPBE": -7.5, "ωB97M-V on a cluster": 4.2}, "spread_in_decades": 1.8}]}, {"of": "From the path's start over saddle 1. The molecule can desorb instead, so this doesn't rank gases by how readily they react.", "rates": [{"celsius": 100, "log10_per_second": {"r²SCAN+rVV10": 5.5, "CCSD(T) on a cluster": 5.0, "HSE06-D3(BJ)": 5.3, "rev-vdW-DF2": 5.8, "RPBE": null, "ωB97M-V on a cluster": 5.5}, "spread_in_decades": 0.8}, {"celsius": 200, "log10_per_second": {"r²SCAN+rVV10": 7.0, "CCSD(T) on a cluster": 6.6, "HSE06-D3(BJ)": 6.8, "rev-vdW-DF2": 7.2, "RPBE": null, "ωB97M-V on a cluster": 7.0}, "spread_in_decades": 0.6}, {"celsius": 300, "log10_per_second": {"r²SCAN+rVV10": 8.0, "CCSD(T) on a cluster": 7.6, "HSE06-D3(BJ)": 7.8, "rev-vdW-DF2": 8.1, "RPBE": null, "ωB97M-V on a cluster": 8.0}, "spread_in_decades": 0.5}, {"celsius": 400, "log10_per_second": {"r²SCAN+rVV10": 8.6, "CCSD(T) on a cluster": 8.3, "HSE06-D3(BJ)": 8.5, "rev-vdW-DF2": 8.8, "RPBE": null, "ωB97M-V on a cluster": 8.6}, "spread_in_decades": 0.5}]}, {"of": "Backwards from intermediate 1 over saddle 1.", "rates": [{"celsius": 100, "log10_per_second": {"r²SCAN+rVV10": 5.4, "CCSD(T) on a cluster": 5.3, "HSE06-D3(BJ)": 4.5, "rev-vdW-DF2": 5.7, "RPBE": null, "ωB97M-V on a cluster": 5.5}, "spread_in_decades": 1.2}, {"celsius": 200, "log10_per_second": {"r²SCAN+rVV10": 7.0, "CCSD(T) on a cluster": 6.9, "HSE06-D3(BJ)": 6.3, "rev-vdW-DF2": 7.2, "RPBE": null, "ωB97M-V on a cluster": 7.1}, "spread_in_decades": 0.9}, {"celsius": 300, "log10_per_second": {"r²SCAN+rVV10": 8.1, "CCSD(T) on a cluster": 8.0, "HSE06-D3(BJ)": 7.5, "rev-vdW-DF2": 8.2, "RPBE": null, "ωB97M-V on a cluster": 8.1}, "spread_in_decades": 0.7}, {"celsius": 400, "log10_per_second": {"r²SCAN+rVV10": 8.8, "CCSD(T) on a cluster": 8.7, "HSE06-D3(BJ)": 8.3, "rev-vdW-DF2": 8.9, "RPBE": null, "ωB97M-V on a cluster": 8.9}, "spread_in_decades": 0.6}]}]}, "notes": ["HSE06-D3(BJ)'s exact exchange is on VASP's coarser grid (PRECFOCK = Fast). "], "states": {"about": "All of these are r²SCAN+rVV10's, unless a key names another method. An atom's number is its place in the cell, and a bonded neighbour is any atom within about 1.3 times the sum of the covalent radii, which at a saddle can be a mere contact. Energies count from the surface before the step, with any arriving gas far away. An imaginary wavenumber is from DFT's curvature along a direction that the optimiser's model gave, so its size is roughly a lower limit. Stiff vibrations are the harmonic ones above 1300 cm⁻¹, of the atoms around the reacting bonds alone. A slab's gap and edges are those of the whole thin slab at its k-points, surface states and underside included, so they aren't the material's own. Where a molecule has no bound empty level, its LUMO is a state of its box. The dipole is the whole cell's, and is positive where its positive end is on top. Bader's charges are from VASP's smooth valence density, in basins that critic2 found, and in tests lay up to 0.23 e from those of our DFT code (about 6% of Si's, and 10% of H's). ", "in_order": [{"state": "the surface before the step", "is": "a minimum", "lengths_Å": {"O105–H109": 0.96, "H102–O105": 2.31, "O98–H102": 0.97}, "stiff_vibrations_per_cm": [3705, 3773], "bonded_neighbours_Å": {"O98": "H102 0.97, Si74 1.63", "H102": "O98 0.97", "O105": "H109 0.96, Si81 1.63", "H109": "O105 0.96"}, "bader_charges_e": {"O98": -1.49, "H102": 0.69, "O105": -1.47, "H109": 0.68}, "gap_eV": {"r²SCAN+rVV10": 6.71, "HSE06-D3(BJ)": 7.75}, "band_edges_from_the_vacuum_eV": {"r²SCAN+rVV10": {"highest_filled": -8.31, "lowest_empty": -1.59}, "HSE06-D3(BJ)": {"highest_filled": -9.19, "lowest_empty": -1.44}}, "dipole_e_Å": -0.1}, {"state": "the arriving gas", "is": "a molecule of NbCl₅", "lengths_Å": {"Nb113–Cl114": 2.27}, "bonded_neighbours_Å": {"Nb113": "Cl115 2.27, Cl116 2.27, Cl114 2.27, Cl117 2.32, Cl118 2.32", "Cl114": "Nb113 2.27"}, "bader_charges_e": {"Nb113": 2.4, "Cl114": -0.46}, "homo_lumo_gap_eV": {"r²SCAN+rVV10": 3.18, "HSE06-D3(BJ)": 4.04}}, {"state": "the path's start", "is": "a minimum", "energy_eV": -1.08, "lengths_Å": {"H109–Cl114": 2.98, "Nb113–O98": 2.32, "O105–H109": 0.97, "H102–O105": 1.96, "Nb113–Cl114": 2.33, "O98–H102": 0.99}, "stiff_vibrations_per_cm": [3363, 3764], "bonded_neighbours_Å": {"O98": "H102 0.99, Si74 1.67, Nb113 2.32", "H102": "O98 0.99", "O105": "H109 0.97, Si81 1.63", "H109": "O105 0.97", "Nb113": "Cl115 2.26, Cl117 2.32, Cl114 2.33, Cl116 2.33, Cl118 2.37, O98 2.32", "Cl114": "Nb113 2.33"}, "bader_charges_e": {"O98": -1.5, "H102": 0.71, "O105": -1.47, "H109": 0.68, "Nb113": 2.47, "Cl114": -0.51, "sum over the atoms from the gas": -0.03}, "gap_eV": {"r²SCAN+rVV10": 2.93, "HSE06-D3(BJ)": 3.79}, "dipole_e_Å": -0.27}, {"state": "saddle 1", "is": "a saddle", "energy_eV": -0.54, "lengths_Å": {"H109–Cl114": 2.68, "Nb113–O98": 2.04, "O105–H109": 0.99, "H102–O105": 1.02, "Nb113–Cl114": 2.37, "O98–H102": 1.77}, "angles_deg": {"O105–H109–Cl114": 105, "Nb113–Cl114–H109": 104, "Cl114–Nb113–O98": 87, "H102–O98–Nb113": 100}, "stiff_vibrations_per_cm": [1629, 2804, 3425], "bonded_neighbours_Å": {"O98": "Si74 1.62, Nb113 2.04", "H102": "O105 1.02", "O105": "H109 0.99, H102 1.02, Si81 1.75", "H109": "O105 0.99", "Nb113": "O98 2.04, Cl115 2.30, Cl117 2.33, Cl116 2.36, Cl114 2.37, Cl118 2.42", "Cl114": "Nb113 2.37"}, "bader_charges_e": {"O98": -1.45, "H102": 0.73, "O105": -1.46, "H109": 0.73, "Nb113": 2.54, "Cl114": -0.56}, "gap_eV": {"r²SCAN+rVV10": 2.93, "HSE06-D3(BJ)": 3.78}, "dipole_e_Å": -0.7}, {"state": "intermediate 1", "is": "a minimum", "energy_eV": -1.05, "lengths_Å": {"H109–Cl114": 2.22, "Nb113–O98": 1.92, "O105–H109": 0.99, "H102–O105": 1.08, "Nb113–Cl114": 2.4, "O98–H102": 3.21}, "stiff_vibrations_per_cm": [1559, 1925, 3297], "bonded_neighbours_Å": {"O98": "Si74 1.62, Nb113 1.92", "H102": "O105 1.08", "O105": "H109 0.99, H102 1.08, Si81 1.71", "H109": "O105 0.99", "Nb113": "O98 1.92, Cl117 2.29, Cl115 2.32, Cl116 2.34, Cl114 2.40, Cl118 2.62", "Cl114": "Nb113 2.40"}, "bader_charges_e": {"O98": -1.38, "H102": 0.64, "O105": -1.45, "H109": 0.72, "Nb113": 2.55, "Cl114": -0.57}, "gap_eV": {"r²SCAN+rVV10": 2.91, "HSE06-D3(BJ)": 3.79}, "dipole_e_Å": -0.62}, {"state": "saddle 2", "is": "a saddle", "energy_eV": -0.95, "lengths_Å": {"H109–Cl114": 1.49, "Nb113–O98": 1.9, "O105–H109": 1.29, "H102–O105": 0.99, "Nb113–Cl114": 2.62, "O98–H102": 3.48}, "angles_deg": {"O105–H109–Cl114": 166, "Nb113–Cl114–H109": 102, "Cl114–Nb113–O98": 82, "H102–O98–Nb113": 80}, "imaginary_wavenumber_per_cm": 218, "stiff_vibrations_per_cm": [1395, 3373], "bonded_neighbours_Å": {"O98": "Si74 1.63, Nb113 1.90", "H102": "O105 0.99", "O105": "H102 0.99, Si81 1.68", "H109": "Cl114 1.49", "Nb113": "O98 1.90, Cl116 2.28, Cl117 2.31, Cl115 2.32, Cl118 2.47, Cl114 2.62", "Cl114": "H109 1.49, Nb113 2.62"}, "bader_charges_e": {"O98": -1.35, "H102": 0.67, "O105": -1.41, "H109": 0.54, "Nb113": 2.54, "Cl114": -0.51}, "gap_eV": {"r²SCAN+rVV10": 2.96, "HSE06-D3(BJ)": 3.84}, "dipole_e_Å": -0.46}, {"state": "the path's end", "is": "a minimum", "energy_eV": -0.97, "lengths_Å": {"H109–Cl114": 1.34, "Nb113–O98": 1.89, "O105–H109": 1.65, "H102–O105": 0.97, "Nb113–Cl114": 2.73, "O98–H102": 3.55}, "stiff_vibrations_per_cm": [2121, 3603], "bonded_neighbours_Å": {"O98": "Si74 1.64, Nb113 1.89", "H102": "O105 0.97", "O105": "H102 0.97, Si81 1.65", "H109": "Cl114 1.34", "Nb113": "O98 1.89, Cl116 2.27, Cl117 2.31, Cl115 2.32, Cl118 2.43, Cl114 2.73", "Cl114": "H109 1.34, Nb113 2.73"}, "bader_charges_e": {"O98": -1.34, "H102": 0.66, "O105": -1.44, "H109": 0.46, "Nb113": 2.53, "Cl114": -0.41}, "gap_eV": {"r²SCAN+rVV10": 2.94, "HSE06-D3(BJ)": 3.83}, "dipole_e_Å": -0.33}, {"state": "the surface after the step", "is": "a minimum", "lengths_Å": {"Nb113–O98": 1.83, "H102–O105": 0.97, "O98–H102": 3.43}, "stiff_vibrations_per_cm": [3700], "bonded_neighbours_Å": {"O98": "Si74 1.66, Nb113 1.83", "H102": "O105 0.97", "O105": "H102 0.97, Si81 1.62", "Nb113": "O98 1.83, Cl115 2.28, Cl116 2.28, Cl117 2.30, Cl118 2.43"}, "bader_charges_e": {"O98": -1.29, "H102": 0.65, "O105": -1.46, "Nb113": 2.51}, "gap_eV": {"r²SCAN+rVV10": 2.97, "HSE06-D3(BJ)": 3.98}, "band_edges_from_the_vacuum_eV": {"r²SCAN+rVV10": {"highest_filled": -8.14, "lowest_empty": -5.17}, "HSE06-D3(BJ)": {"highest_filled": -8.88, "lowest_empty": -4.9}}, "dipole_e_Å": -0.1}, {"state": "the leaving gas", "is": "a molecule of HCl", "lengths_Å": {"H109–Cl114": 1.28}, "stiff_vibrations_per_cm": [2972], "bonded_neighbours_Å": {"H109": "Cl114 1.28", "Cl114": "H109 1.28"}, "bader_charges_e": {"H109": 0.29, "Cl114": -0.29}, "homo_lumo_gap_eV": {"r²SCAN+rVV10": 7.8, "HSE06-D3(BJ)": 8.31}}]}, "structures": {"about": "Positions in Å of the reacting groups and the atoms that hold them, with the vacuum along +z. The slab is periodic in its plane, so two bonded atoms may be printed a cell apart. The minima and saddles are r²SCAN+rVV10's.", "the path's start": "Si74 1.24 10.62 12.39; Si81 5.01 12.31 12.72; O98 1.63 11.16 13.93; H102 2.59 11.35 14.03; O105 4.53 11.57 14.10; H109 4.93 10.73 14.36; Nb113 0.89 10.78 16.09; Cl114 2.89 9.58 16.21; Cl115 0.28 10.51 18.24; Cl116 -0.93 12.07 15.42; Cl117 -0.16 8.92 15.20; Cl118 2.12 12.78 16.39", "saddle 1": "Si74 1.27 10.63 12.43; Si81 5.01 12.28 12.58; O98 1.72 11.16 13.90; H102 3.46 11.42 14.10; O105 4.47 11.40 13.99; H109 4.75 10.47 14.15; Nb113 1.16 10.90 15.84; Cl114 3.12 9.58 16.08; Cl115 0.72 10.73 18.09; Cl116 -0.76 12.24 15.48; Cl117 -0.07 9.01 15.23; Cl118 2.48 12.89 16.17", "saddle 2": "Si74 1.20 10.58 12.34; Si81 5.08 12.30 12.74; O98 1.28 11.23 13.83; H102 4.40 12.32 14.89; O105 4.83 11.68 14.28; H109 4.15 10.65 14.66; Nb113 1.08 11.01 15.71; Cl114 3.31 9.67 15.41; Cl115 1.38 10.50 17.95; Cl116 -0.73 12.38 15.98; Cl117 -0.05 9.04 15.36; Cl118 2.64 12.92 16.00", "the path's end": "Si74 1.18 10.58 12.35; Si81 5.08 12.29 12.77; O98 1.23 11.19 13.87; H102 4.47 12.20 14.91; O105 4.84 11.60 14.24; H109 3.97 10.31 14.77; Nb113 0.93 11.02 15.73; Cl114 3.19 9.50 15.50; Cl115 1.21 10.46 17.96; Cl116 -0.89 12.35 15.95; Cl117 -0.17 9.02 15.35; Cl118 2.55 12.81 16.06"}, "run_times": ["search for the step's paths with the learned potential PET-MAD and D3(BJ) (118 atoms): 5,363 s on 16 vCPUs (AMD EPYC).", "first guesses at the step's saddles with the learned potential PET-MAD and D3(BJ) (118 atoms): 356 s on 16 vCPUs (AMD EPYC).", "searches for saddles and their ends with a learned potential, and not DFT, 3 runs (118 atoms): 31 to 211 s each on one shared H100.", "relaxations with a learned potential, and not DFT, 2 runs (116 to 118 atoms): 25 to 44 s each on one shared H100.", "checks of the proposed structures with the learned potential PET-MAD and D3(BJ), 2 runs (118 atoms): 43 to 353 s each on 8 vCPUs (AMD EPYC, Intel Xeon).", "search for the lowest product with the learned potential PET-MAD and D3(BJ) (118 atoms): 461 s on 16 vCPUs (AMD EPYC).", "single points of a molecule or a capped cluster in HSE06-D3(BJ), ωB97M-V, r²SCAN+rVV10, in a triple-zeta basis, in PySCF, 4 runs (2 to 16 atoms): 8 to 165 s each on 8 vCPUs (AMD EPYC, Intel Xeon).", "CCSD(T) of a molecule or a capped cluster in a triple-zeta basis, with MP2 in a quadruple-zeta one, in PySCF, 2 runs (2 to 12 atoms): 7 to 43 s each on 8 vCPUs (AMD EPYC).", "CCSD(T) of a molecule or a capped cluster in a triple-zeta basis, with MP2 in a quadruple-zeta one, in PySCF, 2 runs (6 to 16 atoms): 201 to 1,938 s each on 16 vCPUs (AMD EPYC).", "single points of a molecule or a capped cluster in HSE06-D3(BJ), ωB97M-V, r²SCAN+rVV10, in a triple-zeta basis, in PySCF, 5 runs (18 atoms): 160 to 222 s each on 16 vCPUs (AMD EPYC, Intel Xeon).", "CCSD(T) of a molecule or a capped cluster in a triple-zeta basis, with MP2 in a quadruple-zeta one, in PySCF, in which at least one calculation stopped for want of memory, 5 runs (18 atoms): 96 to 202 s each on 16 vCPUs (AMD EPYC, Intel Xeon).", "CCSD(T) of a molecule or a capped cluster in a triple-zeta basis, with MP2 in a quadruple-zeta one, in PySCF, 5 runs (18 atoms): 1,870 to 2,690 s each on 32 vCPUs (AMD EPYC)."]}